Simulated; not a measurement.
{"series": "Competing phases: rutile TiO₂ with 4 M for Ti and 2 O vacancies in 8 formula units, in the lowest arrangement found, stress-free", "what_changes": "M", "about": "These values are gathered from the members' own records, and the series may have further members that aren't given here. A pair of members is compared in the methods that have both. The methods disagree on it if two put it in opposite orders, each by more than any stated margin, and it's otherwise too close to tell if one is within that margin. Signs are counted likewise. A percentage is null where the mean size is within the margin. Agreement between methods doesn't show that they're right.", "quantities": [{"quantity": "the anatase phase's energy over the rutile one's, in meV per formula unit", "methods_and_checks": ["DFT in VASP at 0 K, in small ordered cells, from structures that the learned potential PET-MAD proposed. Each functional has its own relaxations, but for HSE06, which is on the r²SCAN+rVV10 structures. Of the checks against measurements that bear on such cells, r²SCAN+rVV10 passed none and missed 1, as the members' records say. A doped cell is one arrangement in one shape of cell, either of which can decide the sign of a change. Every method here puts undoped anatase, brookite and α-PbO₂-type TiO₂ below rutile, though all three are measured to lie above it."], "members": [{"member": "Al", "note": "As the cell repeats, its added Al atoms form an endless network of sites under 4.7 Å apart. From some starts the learned potential relaxed the rutile cell into another structure, which it put about 251 meV per formula unit lower, so that cell is probably only metastable. From some starts the learned potential relaxed the anatase cell into another structure, which it put about 42 meV per formula unit lower, so that cell is probably only metastable. The anatase cell is partly rebuilt, since its framework has 3 bonds that the ideal phase lacks. The anatase cell is at the edge of what counts as that phase, since in r²SCAN+rVV10, PBEsol and the LDA its bonds or its shape have changed by more than the search itself allowed.", "r²SCAN+rVV10": -222.1, "PBEsol": -226.4, "LDA": -207.3, "HSE06": -255.4}, {"member": "Ga", "note": "As the cell repeats, its added Ga atoms form an endless network of sites under 4.7 Å apart. From some starts the learned potential relaxed the rutile cell into another structure, which it put about 154 meV per formula unit lower, so that cell is probably only metastable. From some starts the learned potential relaxed the anatase cell into another structure, which it put about 64 meV per formula unit lower, so that cell is probably only metastable. The anatase cell is partly rebuilt, since its framework has 5 bonds that the ideal phase lacks.", "r²SCAN+rVV10": -204.1, "PBEsol": -204.9, "LDA": -201.5, "HSE06": -226.7}, {"member": "In", "note": "As the cell repeats, its added In atoms form an endless network of sites under 4.7 Å apart. From some starts the learned potential relaxed the rutile cell into another structure, which it put about 250 meV per formula unit lower, so that cell is probably only metastable. The anatase cell is partly rebuilt, since its framework has 4 bonds that the ideal phase lacks.", "r²SCAN+rVV10": -277.1, "PBEsol": -279.2, "LDA": -261.6, "HSE06": -328.5}, {"member": "La", "note": "As the cell repeats, its added La atoms form endless sheets of sites under 4.7 Å apart. From some starts the learned potential relaxed the rutile cell into another structure, which it put about 393 meV per formula unit lower, so that cell is probably only metastable. The rutile cell is partly rebuilt, since its framework has 4 bonds that the ideal phase lacks. From some starts the learned potential relaxed the anatase cell into another structure, which it put about 160 meV per formula unit lower, so that cell is probably only metastable. The anatase cell is partly rebuilt, since its framework has 4 bonds that the ideal phase lacks.", "r²SCAN+rVV10": -226.4, "PBEsol": -245.4, "LDA": -181.9, "HSE06": -344.0}, {"member": "Sc", "note": "As the cell repeats, its added Sc atoms form an endless network of sites under 4.7 Å apart. From some starts the learned potential relaxed the rutile cell into another structure, which it put about 304 meV per formula unit lower, so that cell is probably only metastable. The anatase cell is partly rebuilt, since its framework has 4 bonds that the ideal phase lacks.", "PBEsol": -307.7}, {"member": "Y", "note": "As the cell repeats, its added Y atoms form an endless network of sites under 4.7 Å apart. From some starts the learned potential relaxed the rutile cell into another structure, which it put about 301 meV per formula unit lower, so that cell is probably only metastable. The anatase cell ends in another form in r²SCAN+rVV10 than in PBEsol and the LDA, so their values are for different structures, in which some distances differ by about 0.4 Å or more, even at one volume. From some starts the learned potential relaxed the anatase cell into another structure, which it put about 52 meV per formula unit lower, so that cell is probably only metastable. The anatase cell is partly rebuilt, since in r²SCAN+rVV10 its framework has 4 bonds that the ideal phase lacks. The anatase cell is partly rebuilt, since in PBEsol and the LDA its framework has 5 bonds that the ideal phase lacks.", "PBEsol": -240.4}], "agreement": {"margin": 1.5, "all methods": {"on_each_member's_sign": {"agree": 4, "disagree": 0}, "on_each_pair's_order": {"agree": 3, "disagree": 3}}, "r²SCAN+rVV10 against PBEsol": {"on_each_member's_sign": {"agree": 4, "disagree": 0}, "on_each_pair's_order": {"agree": 6, "disagree": 0}, "mean_difference": 6.55, "mean_absolute_difference_as_percent_of_the_mean_size": 2.7, "mean_absolute_difference_in_changes_between_members_as_percent_of_their_mean_size": 23.5}, "LDA against PBEsol": {"on_each_member's_sign": {"agree": 4, "disagree": 0}, "on_each_pair's_order": {"agree": 4, "disagree": 2}, "mean_difference": 25.9, "mean_absolute_difference_as_percent_of_the_mean_size": 10.8, "mean_absolute_difference_in_changes_between_members_as_percent_of_their_mean_size": 75.2}, "HSE06 against PBEsol": {"on_each_member's_sign": {"agree": 4, "disagree": 0}, "on_each_pair's_order": {"agree": 5, "disagree": 1}, "mean_difference": -49.7, "mean_absolute_difference_as_percent_of_the_mean_size": 20.8, "mean_absolute_difference_in_changes_between_members_as_percent_of_their_mean_size": 103.6}}}, {"quantity": "the α-PbO₂-type phase's energy over the rutile one's, in meV per formula unit", "methods_and_checks": ["DFT in VASP at 0 K, in small ordered cells, from structures that the learned potential PET-MAD proposed. Each functional has its own relaxations, but for HSE06, which is on the r²SCAN+rVV10 structures. Of the checks against measurements that bear on such cells, r²SCAN+rVV10 passed none and missed 1, as the members' records say. A doped cell is one arrangement in one shape of cell, either of which can decide the sign of a change. Every method here puts undoped anatase, brookite and α-PbO₂-type TiO₂ below rutile, though all three are measured to lie above it."], "members": [{"member": "Al", "note": "It has no value, as its own record explains."}, {"member": "Ga", "note": "As the cell repeats, its added Ga atoms form an endless network of sites under 4.7 Å apart. From some starts the learned potential relaxed the rutile cell into another structure, which it put about 154 meV per formula unit lower, so that cell is probably only metastable. From some starts the learned potential relaxed the α-PbO₂-type cell into another structure, which it put about 87 meV per formula unit lower, so that cell is probably only metastable. The α-PbO₂-type cell is partly rebuilt, since its framework has 2 bonds that the ideal phase lacks.", "r²SCAN+rVV10": -221.9, "PBEsol": -188.5, "LDA": -216.1, "HSE06": -173.6}, {"member": "In", "note": "As the cell repeats, its added In atoms form an endless network of sites under 4.7 Å apart. From some starts the learned potential relaxed the rutile cell into another structure, which it put about 250 meV per formula unit lower, so that cell is probably only metastable. From some starts the learned potential relaxed the α-PbO₂-type cell into another structure, which it put about 136 meV per formula unit lower, so that cell is probably only metastable.", "PBEsol": -191.5}, {"member": "La", "note": "It has no value, as its own record explains."}, {"member": "Sc", "note": "As the cell repeats, its added Sc atoms form an endless network of sites under 4.7 Å apart. From some starts the learned potential relaxed the rutile cell into another structure, which it put about 304 meV per formula unit lower, so that cell is probably only metastable. From some starts the learned potential relaxed the α-PbO₂-type cell into another structure, which it put about 140 meV per formula unit lower, so that cell is probably only metastable.", "PBEsol": -185.8}, {"member": "Y", "note": "As the cell repeats, its added Y atoms form an endless network of sites under 4.7 Å apart. From some starts the learned potential relaxed the rutile cell into another structure, which it put about 301 meV per formula unit lower, so that cell is probably only metastable. From one start PBEsol relaxed the α-PbO₂-type cell into another structure, 100 meV per formula unit lower. From some starts the learned potential relaxed the α-PbO₂-type cell into another structure, which it put about 388 meV per formula unit lower, so that cell is probably only metastable.", "PBEsol": -22.5}]}, {"quantity": "the brookite phase's energy over the rutile one's, in meV per formula unit", "methods_and_checks": ["DFT in VASP at 0 K, in small ordered cells, from structures that the learned potential PET-MAD proposed. Each functional has its own relaxations, but for HSE06, which is on the r²SCAN+rVV10 structures. Of the checks against measurements that bear on such cells, r²SCAN+rVV10 passed none and missed 1, as the members' records say. A doped cell is one arrangement in one shape of cell, either of which can decide the sign of a change. Every method here puts undoped anatase, brookite and α-PbO₂-type TiO₂ below rutile, though all three are measured to lie above it."], "members": [{"member": "Al", "note": "As the cell repeats, its added Al atoms form an endless network of sites under 4.7 Å apart. From some starts the learned potential relaxed the rutile cell into another structure, which it put about 251 meV per formula unit lower, so that cell is probably only metastable. From some starts the learned potential relaxed the brookite cell into another structure, which it put about 9 meV per formula unit lower, so that cell is probably only metastable. The brookite cell is partly rebuilt, since its framework has 2 bonds that the ideal phase lacks.", "r²SCAN+rVV10": -163.7, "PBEsol": -181.5, "LDA": -159.4, "HSE06": -196.3}, {"member": "Ga", "note": "As the cell repeats, its added Ga atoms form an endless network of sites under 4.7 Å apart. From some starts the learned potential relaxed the rutile cell into another structure, which it put about 154 meV per formula unit lower, so that cell is probably only metastable.", "r²SCAN+rVV10": -121.1, "PBEsol": -133.3, "LDA": -118.1, "HSE06": -183.6}, {"member": "In", "note": "As the cell repeats, its added In atoms form an endless network of sites under 4.7 Å apart. From some starts the learned potential relaxed the rutile cell into another structure, which it put about 250 meV per formula unit lower, so that cell is probably only metastable. From some starts the learned potential relaxed the brookite cell into another structure, which it put about 52 meV per formula unit lower, so that cell is probably only metastable. The brookite cell is partly rebuilt, since its framework has 6 bonds that the ideal phase lacks. The brookite cell is at the edge of what counts as that phase, since in r²SCAN+rVV10, PBEsol and the LDA its bonds or its shape have changed by more than the search itself allowed.", "r²SCAN+rVV10": -162.8, "PBEsol": -158.6, "LDA": -163.1, "HSE06": -168.3}, {"member": "La", "note": "As the cell repeats, its added La atoms form endless sheets of sites under 4.7 Å apart. From some starts the learned potential relaxed the rutile cell into another structure, which it put about 393 meV per formula unit lower, so that cell is probably only metastable. The rutile cell is partly rebuilt, since its framework has 4 bonds that the ideal phase lacks. From some starts the learned potential relaxed the brookite cell into another structure, which it put about 425 meV per formula unit lower, so that cell is probably only metastable. The brookite cell is partly rebuilt, since its framework has 5 bonds that the ideal phase lacks.", "r²SCAN+rVV10": -47.5, "PBEsol": -89.0, "LDA": -42.7, "HSE06": -144.8}, {"member": "Sc", "note": "As the cell repeats, its added Sc atoms form an endless network of sites under 4.7 Å apart. From some starts the learned potential relaxed the rutile cell into another structure, which it put about 304 meV per formula unit lower, so that cell is probably only metastable. From some starts the learned potential relaxed the brookite cell into another structure, which it put about 66 meV per formula unit lower, so that cell is probably only metastable. The brookite cell is partly rebuilt, since its framework has 5 bonds that the ideal phase lacks. The brookite cell is at the edge of what counts as that phase, since in the LDA its bonds or its shape have changed by more than the search itself allowed.", "PBEsol": -207.8}, {"member": "Y", "note": "As the cell repeats, its added Y atoms form an endless network of sites under 4.7 Å apart. From some starts the learned potential relaxed the rutile cell into another structure, which it put about 301 meV per formula unit lower, so that cell is probably only metastable. From some starts the learned potential relaxed the brookite cell into another structure, which it put about 125 meV per formula unit lower, so that cell is probably only metastable. The brookite cell is partly rebuilt, since its framework has 4 bonds that the ideal phase lacks.", "PBEsol": -140.4}], "agreement": {"margin": 1.5, "all methods": {"on_each_member's_sign": {"agree": 4, "disagree": 0}, "on_each_pair's_order": {"agree": 4, "disagree": 2}}, "r²SCAN+rVV10 against PBEsol": {"on_each_member's_sign": {"agree": 4, "disagree": 0}, "on_each_pair's_order": {"agree": 5, "disagree": 0, "too_close_to_tell": 1}, "mean_difference": 16.8, "mean_absolute_difference_as_percent_of_the_mean_size": 13.5, "mean_absolute_difference_in_changes_between_members_as_percent_of_their_mean_size": 47.1}, "LDA against PBEsol": {"on_each_member's_sign": {"agree": 4, "disagree": 0}, "on_each_pair's_order": {"agree": 5, "disagree": 1}, "mean_difference": 19.8, "mean_absolute_difference_as_percent_of_the_mean_size": 15.7, "mean_absolute_difference_in_changes_between_members_as_percent_of_their_mean_size": 52.6}, "HSE06 against PBEsol": {"on_each_member's_sign": {"agree": 4, "disagree": 0}, "on_each_pair's_order": {"agree": 5, "disagree": 1}, "mean_difference": -32.7, "mean_absolute_difference_as_percent_of_the_mean_size": 23.2, "mean_absolute_difference_in_changes_between_members_as_percent_of_their_mean_size": 57.4}}}]}